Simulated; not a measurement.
{"formula": "Ta5Ga3", "space_group": "I4/mcm", "property": "orbital make-up of the electronic states", "method": {"name": "r²SCAN, with Löwdin's projections of the states", "program": "our DFT code", "known_error": "In our tests on 61 crystals, our DFT code and VASP agreed within 0.05 eV on a centre and 1 point on a share nine times in ten, but another choice of orbitals often changes a share by 10 to 60% of itself, and typically moves a centre by 0.1 eV, or by 0.3 for an early metal's d and 0.7 for a metal's p."}, "notes": ["Our DFT code projects the states on free atoms' orbitals, made orthogonal by Löwdin's method, and our own script averages over energy, so counts and shares are approximate.", "A shell's centre is the mean energy of the middle 80% of its filled states, over all its element's atoms, and its marks are the means around their 10% and 90% points. Its count includes its share of the bonds, so a formally empty shell has one too.", "Energies are from the Fermi level, and states are counted down to −17 eV. A shell may have gaps between its marks, so its centre is a mean and needn't be a level. Weight in a distant band can pull a mark far out, and the centre too.", "Densities of states are of both spins, and are converged to about 5%, except beside narrow peaks and in dips. Those at the Fermi level are averaged over about 0.1 eV, so beside a steep edge they take in its tail.", "The rest of the states lies in shells that aren't named, such as most elements' outer s, or in no orbital, as between the atoms. Most metals' empty p shells aren't projected on, so their neighbours' counts and shares take in part of that weight.", "These states are calculated without spin–orbit coupling, which would split Ta 5d."], "values": {"filled_shells": {"Ta 5d": {"electrons_per_atom": 4.0, "centre_eV": -1.98, "lower_mark_eV": -5.3, "upper_mark_eV": -0.5}, "Ga 4s": {"electrons_per_atom": 1.0, "centre_eV": -7.22, "lower_mark_eV": -9.4, "upper_mark_eV": -3.3}, "Ga 4p": {"electrons_per_atom": 2.4, "centre_eV": -3.05, "lower_mark_eV": -6.6, "upper_mark_eV": -1.1}}, "states_at_the_fermi_level_per_eV_per_atom": 0.52, "mean_states_per_eV_per_atom_in_ranges_from_the_fermi_level": {"−1.5 to 0 eV": 0.9, "−0.3 to 0 eV": 0.48, "0 to 0.3 eV": 0.46, "0 to 1.5 eV": 0.34}, "shares_at_the_fermi_level_percent": {"Ta 5d": 82, "Ga 4p": 12, "Ga 4s": 1, "the rest": 5}, "states_at_the_fermi_level_per_eV_per_atom_of_its_element": {"Ta 5d": 0.69, "Ga 4s": 0.012, "Ga 4p": 0.17}}, "structure": {"cell": {"a": 6.708, "c": 11.825}, "sites": [["Ta", "4c", 0, 0, 0], ["Ta", "16l", 0.1626, 0.6626, 0.1551], ["Ga", "4a", 0, 0, 0.25], ["Ga", "8h", 0.3666, 0.8666, 0]], "relaxed_in": "r²SCAN", "starting_structure": "a calculated one from the Materials Project"}, "ground_state": {"method": "r²SCAN", "program": "our DFT code", "energy_above_hull_meV_per_atom": 18, "magnetic_order": "none"}, "notes_on_the_results": {"notes": ["Within 1.5 eV of the Fermi level the density of states, per eV and atom and averaged over about 0.1 eV, is highest (1.54) at −1.20 eV. It stays above half of that from −1.83 to −0.73 eV, which reaches beyond those 1.5 eV. Within 1.5 eV of the Fermi level it is lowest (0.19) at +0.75 eV."]}, "run_times": {"this_property": ["Our DFT code, r²SCAN single point with density of states (16 atoms, 6×6×6 k-mesh, 11×11×11 k-mesh for the density of states): 31 s on 16 vCPUs (AMD EPYC)."]}}